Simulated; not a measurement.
{"formula": "Ba2Ni2Si", "space_group": "R-3m", "property": "phonon-limited electrical resistivity", "method": {"name": "An attempt at harmonic phonons and their coupling to the electrons by linear response in r²SCAN, without spin–orbit coupling, and then at the Boltzmann equation, whose result our own script scales to the converged plasma energy", "program": "dft", "known_error": "In our tests it gave 0.35 to 1.6 times the measured resistivities of 37 compounds, and typically 0.85 times."}, "notes": ["The DFT code relaxed the crystal again in r²SCAN, where its volume is 4.1% larger and its cell's proportions change by 3%. Linear response gave its harmonic phonons and their coupling to the electrons, on a mesh that stands for a supercell 15 Å wide. The electrons' smearing of 0.4 eV, with which the phonons were calculated, can hide a weak charge-density wave. For the sums over the Fermi surface, the phonons and their coupling were interpolated onto a much denser mesh.", "Spin fluctuations are left out, and if they are strong here they would add to the resistivity.", "The second relaxation and the linear response have no dispersion forces.", "The remaining notes are on the crystal's structure and ground state.", "r²SCAN+rVV10 can give a metal moments that are too large, or that the real one lacks, and can choose the wrong order."], "caution": "Some of these results are doubtful; see the notes after them.", "structure": {"cell": {"a": 4.054, "c": 27.666}, "sites": [["Ba", "6c", 0, 0, 0.4278], ["Ni", "6c", 0, 0, 0.3184], ["Si", "3a", 0, 0, 0]], "relaxed_in": "r²SCAN+rVV10", "starting_structure": "a calculated one from the Alexandria database"}, "values": {"resistivity_300K_microohm_cm": null}, "ground_state": {"method": "r²SCAN+rVV10", "program": "dft", "energy_above_hull_meV_per_atom": 21, "magnetic_order": "ferromagnetic", "kind_of_order_is_decided_in_this_method": false}, "notes_on_the_results": {"notes": ["No value is given. The ground state has moments, which a run in PBEsol didn't keep, and this calculation is of the crystal without them.", "The run's numbers follow all the same. They may be far off.", "By the Boltzmann equation, phonons give a perfect crystal 35.4 μΩ cm at 300 K, as the inverse of its mean conductivity. It is 26.0 in the plane of a and b, and 125 along c.", "Carriers, in r²SCAN: a plasma energy of 3.88 eV, 0.88 states per eV per atom at the Fermi level, and a root mean square speed of 0.42 × 10⁶ m/s. The plasma energy is a root mean square over directions. It is 4.56 in the plane of a and b, and 1.87 along c.", "Scattering: λ = 0.39, and λ_tr = 0.46 with each collision counted by how much it turns the current. Half of λ_tr comes from phonons under 9.8 meV. The lifetime, by Drude's formula, is 9.20 fs.", "In μΩ cm, the resistivity is 1207 λ_tr over the square of the plasma energy in eV, times 0.97 for how fully 300 K excites the phonons, and times 0.99 for the rest: the current favours the states that scatter least, and the bands change within kT of the Fermi level. With only the temperature and the phonons' excitation changed, as in Ziman's formula, it rises by 0.353% per K at 300 K, and falls to 6.76 μΩ cm at 77 K, where that formula errs high. Half of the resistivity at 77 K comes from phonons under 7.3 meV.", "The mean free path, weighted by the current, is 4.29 nm. A square wire 8 nm wide along the best of three directions at right angles would have 35.1 μΩ cm, if its walls scatter every electron diffusely. Wires in other directions may differ: in our two tests on cubic metals, they gave up to 7% more in NiAl, and about twice as much in ReO₃.", "By Drude's formula, the resistivity is scaled from the plasma energy on the Fermi surface's mesh to the converged one. The mean free path isn't scaled, and its change with the mesh isn't given. With an eighth of the points on the mesh for the Fermi surface, the resistivity comes out within 1%, and the wire's differs by under 1%. The full mesh's density of states is within 3% of the converged one. There were 2 runs, in which the phonons' mesh, the k-points and the Fermi surface's mesh stood for supercells of the following widths. At 13, 27 and 80 Å, the softest phonons depended much on their interpolation, and λ was 0.39. The run at 15, 30 and 121 Å gave this result. At q = (0, 0, 1.5) and q = (0.5, 0, 0.5) in the reciprocal axes of the cell that is given, where a distortion would double the primitive cell, the phonons are merely interpolated, so an instability there could be missed. Plainly interpolated, some phonons would be imaginary, and only their correction on a finer mesh of k-points makes them real, so λ is rougher than usual.", "The remaining notes are on the crystal's structure and ground state.", "The magnetic order is undecided, since a rougher run with opposed spins, which are slight within the atomic spheres, ended near or below parallel spins and wasn't followed up."]}, "run_times": {"this_property": ["r²SCAN single point, 2 runs (5 atoms): 7 s (100 k-points) and 16 s (722 k-points) on 4 vCPUs (Intel Xeon).", "r²SCAN relaxation (5 atoms, 392 k-points, 6 steps): 24 s on 4 vCPUs (Intel Xeon).", "r²SCAN DFPT electron–phonon coupling with its ground state, Boltzmann resistivity and Eliashberg equations (5 atoms, 128 k-points, 16-point q-mesh, 3,456-point fine k- and q-mesh): 7.2 min on 16 vCPUs (AMD EPYC).", "r²SCAN DFPT electron–phonon coupling with its ground state, Boltzmann resistivity and Eliashberg equations (5 atoms, 200 k-points, 25-point q-mesh, 12,800-point fine k- and q-mesh): 61 min on 60 vCPUs (Intel Xeon).", "Together these used 63 vCPU-hours."]}}